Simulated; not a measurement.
{"formula": "La4Sb2AsTe", "space_group": "P2/m", "property": "plasma frequency and Fermi velocity", "method": {"name": "r²SCAN+rVV10", "program": "The DFT code and BoltzTraP2 26.3.1", "known_error": "In our tests on 28 metals, its plasma frequencies missed the measured ones by 13% in the median and were mostly too high, most of all in the magnets Fe and FeSn, at 1.7 and 2.6 times the measured."}, "notes": ["BoltzTraP2 interpolated the bands from 1616 irreducible k-points. The sums over the Fermi surface are at 300 K, without spin–orbit coupling. The plasma frequency is Drude's, unscreened. All electrons are taken to have one mean free path λ, which isn't calculated. Correlations that make electrons heavier are left out."], "values": {"plasma_frequency_eV": 3.11, "rms_fermi_velocity_1e5_m_per_s": 6.58, "resistivity_times_mean_free_path_1e-16_ohm_m2": 33.6, "lowest_plasma_frequency_eV": 3.04, "highest_plasma_frequency_eV": 3.15, "resistivity_times_mean_free_path_along_best_axis_1e-16_ohm_m2": 32.5, "resistivity_times_mean_free_path_along_worst_axis_1e-16_ohm_m2": 35.6}, "structure": {"cell": {"a": 7.848, "b": 4.538, "c": 7.886, "beta": 109.4}, "sites": [["La", "2m", 0.2581, 0, 0.7626], ["La", "2n", 0.2508, 0.5, 0.2394], ["Sb", "1a", 0, 0, 0], ["Sb", "1f", 0, 0.5, 0.5], ["As", "1e", 0.5, 0.5, 0], ["Te", "1g", 0.5, 0, 0.5]], "relaxed_in": "r²SCAN+rVV10", "starting_structure": "a calculated one from the Alexandria database"}, "ground_state": {"method": "r²SCAN+rVV10", "program": "dft", "energy_above_hull_meV_per_atom": 24, "magnetic_order": "none"}, "notes_on_the_results": {"notes": ["The plasma frequency is 3.15 eV at 6° from [101], 3.14 along b and 3.04 at 5° from [10−1], with a root mean square of 3.11. On their own k-mesh, these sums have 0.28 states per eV and atom at the Fermi level.", "The resistivity times λ is 32.5 × 10⁻¹⁶ Ω m² at 2° from [101], 33.0 along b and 35.6 at 2° from [10−1], with a harmonic mean of 33.6."]}, "run_times": {"this_property": ["r²SCAN+rVV10 single point with band energies, 7 runs (8 atoms, 168 k-points): from 13 s (bands at 78 k-points) to 47 s (bands at 1,616 k-points) on 16 vCPUs (AMD EPYC), summing to 2.9 min.", "BoltzTraP2, band interpolation and Boltzmann transport, 4 runs (8 atoms, 2 bands): from 2 s (78 irreducible k-points) to 10 s (1,616 irreducible k-points) on 4 vCPUs (Intel Xeon), summing to 17 s.", "Together these used 47 vCPU-minutes."]}}